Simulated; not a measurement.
{"property": "formation energy and charge levels of a defect in a 2D semiconductor or insulator", "host": "monolayer MoTe₂ (2H)", "formula": "MoTe2", "defect": "Ni on a site of Te", "symbol": "Ni_Te", "series": ["Atoms on a site of Te, in monolayer MoTe₂, with what is put in changing", "Monolayers with Ni on the site of an anion, with the host changing"], "method": "Plane-wave PAW DFT in our DFT code, on a free-standing monolayer that repeats only in its plane, with no symmetry and no vibrations. r²SCAN+rVV10 made 87 rough relaxations in a cell of 36 sites at one k-point, from different sites, remade bonds, random moves and net spins, and from the lowest neutral shapes among 120 relaxations in the learned potential PET-MAD and in another. r²SCAN+rVV10 relaxed the lowest few at each charge in the main cell of 108 sites at Γ, and HSE06, which has no dispersion here, relaxed the lowest few of those, and each charge's shape at the next. r²SCAN+rVV10 also tried HSE06's lowest. rev-vdW-DF2 relaxed only r²SCAN+rVV10's lowest, or failing that HSE06's. Each of these three functionals has its own lattice, which is held. Forces were brought under 0.025 eV/Å. The charges from −2 to +2 were tried. The screened hybrid is a single point on HSE06's structure. It is r²SCAN with a share of exact exchange that follows the sheet's calculated screening, from 5% at short range to 100% at long range. Spin–orbit coupling is only in the values that name it, which are single points with any moment along the normal. Each listed charge's lowest state in the main cell was tested by our DFT code's search for lower electronic states. A charged cell is corrected to a lone defect by our own form of the dielectric-slab correction (after Komsa and others, Phys. Rev. X 4, 031044), with r²SCAN+rVV10's static polarisabilities and the far atoms' potentials.", "lab_check_and_known_error": "This kind missed its lab check for levels, sites and ionisation energies, and passed it for the type of doping. The levels were measured by tunnelling in Mo and W dichalcogenides on substrates, while these sheets are free, and are themselves uncertain by 0.1 to 0.35 eV. With spin–orbit shifts added, HSE06's one-electron levels missed 21 measured depths by 0.30 eV on average (14% of the gap, against a mark of 10%), mostly by being shallower, and ordered 87% of clearly different pairs rightly. Its charge transition levels missed 12 by 0.29 eV (15%), the screened hybrid's by 0.27 (14%), and both ordered only 55% rightly. HSE06 had the measured type of doping in 24 of 26 cases, and the site, shape or spin in 10 of 14, some of them measured on thicker crystals, and two hosts' ionisation energies missed by 3% on average. Before doubtful measurements were set aside those were 25 of 29, 10 of 15 and, for three hosts, 6%. No formation energy was checked against a measurement. In r²SCAN+rVV10, and mostly in Mo and W dichalcogenides, a cell about twice as large moved formation energies and levels by 0.02 eV on average (under 1% of the mean energy or gap), though a shallow carrier's can move by 0.2. In that functional VASP repeated 49 formation energies to 0.02 eV on average (0.7% of their mean size), and 99 levels to under 0.01 eV (0.3% of the gap). In 59 cases from across this kind, a search with three times the starts found an HSE06 state that was over 0.1 eV lower (4% of a typical gap) at 10 of 195 charges, by up to 0.85 eV, though at none in a Mo or W dichalcogenide.", "definitions": "A defect counts as named while its guests stay near their sites and no other atom leaves its own by most of a bond. Other defects of the same atoms, such as swaps, weren't searched in full. Charge transition levels are thermodynamic, between the lowest shapes and spins found at each charge, and include the weakly screened energy of charging a sheet in vacuum. Of the band gaps, only the screened hybrid's and G₀W₀'s have that energy too, so a level just beyond another method's edge (a negative depth) can be inside a free sheet's gap. The screened hybrid's depths can be a few tenths of an eV too large, as its gap is mostly wider than G₀W₀'s and lacks spin–orbit coupling. A substrate or a dielectric would narrow the gap, and make donors and acceptors shallower. A carrier spreads over the cell if its mean weight on the outer half of the atoms is over 60% of that on all. A charge that is only such a carrier isn't counted, and a method that doesn't hold a charge has no value for its levels. A defect that is positive at mid-gap acts as a donor, and one that is negative as an acceptor, while a neutral one may still be a deep trap. There two charges are given where a level lies within 0.1 eV, and a neutral defect's spread carrier counts as given up. The screening length is 2π times the in-plane polarisability. One-electron levels are Kohn–Sham eigenvalues above that method's valence band, aligned by the far atoms with no charge correction. They're among the ten bands on either side of the last filled one, less those that spread over the cell. Without spin or spin–orbit coupling each holds two electrons. HSE06's solid reservoirs have r²SCAN+rVV10's cells, which are scaled to its own minimum unless they hold layers, chains or molecules. In a limit that is rich in one of the host's elements, the monolayer sets the other's, and no further compound is considered. A method in which the monolayer is unstable against its elements has no such limits. Heights count from the bent sheet, and nearest atoms are in Å from the defect's middle, with z along the normal. Moments are Hirshfeld's. A small v is a vacancy.", "notes": ["The functionals differ over magnetic metals, and HSE06 suits them least, so formation energies from metallic Ni are less sure, though the levels don't rest on that. In HSE06, r²SCAN+rVV10 and rev-vdW-DF2 that metal has 0.9, 0.7 and 0.6 μB, and a cohesion of 3.4, 4.8 and 4.9 eV an atom.", "Ni_Te(0) has opposed moments in HSE06, which favours them, so it may be a broken-symmetry stand-in for the true spin state. Its largest moment is 1.0 μB there, and 0.0 in r²SCAN+rVV10.", "Ni_Te(-1) is counted, in r²SCAN+rVV10 and the runs that start from it, with a net spin of 1 μB.", "At the charge +2, HSE06 didn't hold a further hole at the defect.", "In the screened hybrid the charge -2 is stable over less than 0.15 eV, which is within the method's error."], "host_values": {"lattice_constants_Å": {"HSE06": [3.512], "r²SCAN+rVV10": [3.54], "rev-vdW-DF2": [3.538]}, "bonds_in_HSE06_Å": {"Mo–Te": [2.7]}, "band_gap_eV": {"HSE06": 1.57, "screened hybrid": 1.9, "r²SCAN+rVV10": 1.17, "rev-vdW-DF2": 1.11, "r²SCAN+rVV10 with spin–orbit coupling": 1.04, "G₀W₀ from r²SCAN, on HSE06's structure": 1.67}, "valence_band_from_the_vacuum_eV": {"HSE06": -5.22, "screened hybrid": -5.4, "r²SCAN+rVV10": -5.08, "rev-vdW-DF2": -5.08, "r²SCAN+rVV10 with spin–orbit coupling": -4.95}, "static_screening_length_in_r²SCAN+rVV10_Å": 67.6, "carriers_trapped_by_the_perfect_sheet": {"about": "In the same cells and methods, the sheet with no defect was searched for a pair of holes or of electrons that traps itself, from joined atoms and broken bonds, and in HSE06 for a single carrier, from a few distortions. A positive depth means that they are lower trapped than in the band, and a negative one that the state is metastable. No barrier to trapping was calculated, and none of this was checked against a measurement.", "states": [{"carriers": "an electron", "structure_in_HSE06": "No bond is made or broken. The largest moment is 0.78 μB, on Mo.", "transition": "(0/-1)", "below_the_conduction_band_eV": {"HSE06": -0.06, "screened hybrid": 0.02}}, {"carriers": "two electrons", "structure_in_HSE06": "No bond is made or broken. The largest moment is 0.80 μB, on Mo.", "transition": "(0/-2)", "below_the_conduction_band_eV": {"HSE06": -0.33, "screened hybrid": -0.24}}]}, "formation_energy_eV_per_formula_unit": {"HSE06": -1.0, "r²SCAN+rVV10": -0.66, "rev-vdW-DF2": -0.53}}, "formation_energy_when_neutral_eV": {"from fcc Ni and solid Te (P3_121)": {"HSE06": 2.69, "r²SCAN+rVV10": 3.04, "rev-vdW-DF2": 2.64}, "on the two limits": "They are lower bounds, since a guest's own compounds with the host's elements may form first, which can raise them by several eV.", "Mo-rich, with Ni from fcc Ni": {"HSE06": 2.19, "r²SCAN+rVV10": 2.7, "rev-vdW-DF2": 2.37}, "Te-rich, with Ni from fcc Ni": {"HSE06": 2.69, "r²SCAN+rVV10": 3.04, "rev-vdW-DF2": 2.64}}, "charge_with_the_Fermi_level_at_mid_gap": {"HSE06": "0", "screened hybrid": "0", "r²SCAN+rVV10": "0", "rev-vdW-DF2": "0"}, "charges_stable_within_the_gap": {"HSE06": [1, 0, -1], "screened hybrid": [1, 0, -1, -2]}, "charge_transition_levels": [{"transition": "(+1/0)", "from_the_vacuum_eV": {"HSE06": -4.96, "screened hybrid": -5.17, "r²SCAN+rVV10": -5.21, "rev-vdW-DF2": -5.26, "r²SCAN+rVV10 with spin–orbit coupling": -5.18}, "above_the_valence_band_eV": {"HSE06": 0.26, "screened hybrid": 0.23, "r²SCAN+rVV10": -0.14, "rev-vdW-DF2": -0.18, "r²SCAN+rVV10 with spin–orbit coupling": -0.23}, "below_the_conduction_band_eV": {"HSE06": 1.31, "screened hybrid": 1.67, "r²SCAN+rVV10": 1.31, "rev-vdW-DF2": 1.29, "r²SCAN+rVV10 with spin–orbit coupling": 1.27}}, {"transition": "(0/-1)", "caution": "Some of these results are doubtful; see the notes after them.", "from_the_vacuum_eV": {"HSE06": -4.15, "screened hybrid": -3.84, "r²SCAN+rVV10": -4.1, "rev-vdW-DF2": -4.06, "r²SCAN+rVV10 with spin–orbit coupling": -4.08}, "above_the_valence_band_eV": {"HSE06": 1.07, "screened hybrid": 1.55, "r²SCAN+rVV10": 0.97, "rev-vdW-DF2": 1.02, "r²SCAN+rVV10 with spin–orbit coupling": 0.86}, "below_the_conduction_band_eV": {"HSE06": 0.5, "screened hybrid": 0.35, "r²SCAN+rVV10": 0.2, "rev-vdW-DF2": 0.09, "r²SCAN+rVV10 with spin–orbit coupling": 0.18}, "notes_on_the_results": {"caution": ["At the charge -1, r²SCAN+rVV10 has another shape or spin than HSE06, and rev-vdW-DF2 starts from that."]}}, {"transition": "(-1/-2)", "from_the_vacuum_eV": {"HSE06": -3.3, "screened hybrid": -3.59, "r²SCAN+rVV10": -3.44, "rev-vdW-DF2": -3.36, "r²SCAN+rVV10 with spin–orbit coupling": -3.42}, "above_the_valence_band_eV": {"HSE06": 1.92, "screened hybrid": 1.81, "r²SCAN+rVV10": 1.64, "rev-vdW-DF2": 1.72, "r²SCAN+rVV10 with spin–orbit coupling": 1.52}, "below_the_conduction_band_eV": {"HSE06": -0.35, "screened hybrid": 0.09, "r²SCAN+rVV10": -0.46, "rev-vdW-DF2": -0.61, "r²SCAN+rVV10 with spin–orbit coupling": -0.48}, "notes_on_the_results": {"caution": ["In HSE06 and the screened hybrid the perfect sheet's own level for trapped electrons is deeper than this one or within 0.2 eV of it, so in this step the defect holds them little better, if at all. At the charge -1, r²SCAN+rVV10 has another shape or spin than HSE06, and rev-vdW-DF2 starts from that."]}}], "agreement_of_the_methods": "HSE06, r²SCAN+rVV10 and rev-vdW-DF2 agree on the sign of the formation energy from the elements, and span 0.40 eV, or 13% of the largest. HSE06, screened hybrid, r²SCAN+rVV10 and rev-vdW-DF2 agree on its charge at mid-gap. From the vacuum, the 4 functionals' (+1/0) levels span 0.30 eV, or 19% of HSE06's gap. From the vacuum, the 4 functionals' (0/-1) levels span 0.31 eV, or 20% of HSE06's gap. From the vacuum, the 4 functionals' (-1/-2) levels span 0.29 eV, or 18% of HSE06's gap.", "states": [{"charge": 1, "method": "HSE06", "net_spin_μB": 1, "structure": "One Ni lies 0.09 Å inwards from a site of Te, with 3 Mo at 2.61 and 2.64 (×2) Å.", "largest_moments_μB": ["Ni 1.04"], "Bader_charges_e": ["Ni +0.04"], "one_electron_levels_in_the_gap_eV": {"HSE06": ["1.00 (×2): up, empty, 62% on Mo, 27% on Te, 10% on Ni", "1.03 (×2): down, empty, 62% on Mo, 26% on Te, 13% on Ni"], "r²SCAN+rVV10 with spin–orbit coupling": ["0.10: empty", "0.44: empty", "0.54: empty", "0.63: empty", "0.73: empty"]}, "charge_correction_eV": 0.66, "nearest_atoms": ["Ni 0.00 0.00 1.63", "Mo 1.67 0.97 -0.13", "Mo 0.00 -1.97 -0.12", "Mo -1.71 0.98 -0.12", "Te 3.39 -0.01 1.73", "Te 1.68 2.94 1.73", "Te -1.71 -2.96 1.73", "Te -3.42 0.00 1.73", "Te -1.72 2.94 1.74", "Te 1.69 -2.96 1.74", "Te -0.02 -0.01 -1.96"], "next_states_found": [{"higher_by_eV": {"HSE06": 0.38}, "net_spin_μB": 3, "structure": "One Ni lies 0.24 Å inwards and 0.20 Å sideways from a site of Te, with 3 Mo at 2.57 (×2) and 2.67 Å."}, {"higher_by_eV": {"HSE06": 0.9}, "net_spin_μB": 1, "structure": "One Ni lies 0.56 Å from the sheet's middle plane, in a hollow, with 3 Mo at 2.33 (×2) and 2.57 Å and 3 Te at 2.52 (×2) and 2.73 Å. A site of Te is empty, and around it Mo–Mo is 3.52 (×2) and 4.20 Å, against 3.51 Å in the perfect sheet. Of the host's atoms, these have drawn together: Mo–Mo from 3.51 to 3.15 Å (×2)."}]}, {"charge": 0, "method": "HSE06", "net_spin_μB": 0, "structure": "One Ni lies 0.22 Å inwards from a site of Te, with 3 Mo at 2.55 and 2.60 (×2) Å.", "largest_moments_μB": ["Ni 1.02", "Mo -0.50", "Mo -0.48", "Mo -0.14", "Mo 0.09", "Mo 0.05", "Mo 0.05"], "Bader_charges_e": ["Ni +0.02"], "one_electron_levels_in_the_gap_eV": {"HSE06": ["1.29: up, empty, 64% on Mo, 26% on Te, 10% on Ni", "1.33: up, empty, 63% on Mo, 28% on Te, 9% on Ni", "1.35: down, empty, 55% on Mo, 27% on Ni, 18% on Te"], "r²SCAN+rVV10 with spin–orbit coupling": ["0.77 (×4): empty"]}, "nearest_atoms": ["Ni 0.00 0.00 1.50", "Mo 1.71 0.99 -0.12", "Mo 0.00 -2.03 -0.14", "Mo -1.76 1.02 -0.14", "Te 3.40 -0.01 1.74", "Te 1.69 2.95 1.73", "Te -0.02 -0.01 -1.91", "Te -1.71 -2.97 1.73", "Te -3.43 0.00 1.72", "Te 1.70 -2.97 1.73", "Te -1.72 2.96 1.73"], "next_states_found": [{"higher_by_eV": {"HSE06": 0.08}, "net_spin_μB": 2, "structure": "One Ni lies 0.17 Å inwards and 0.06 Å sideways from a site of Te, with 3 Mo at 2.60 and 2.62 (×2) Å."}, {"higher_by_eV": {"HSE06": 0.49}, "net_spin_μB": 0, "structure": "One Ni lies 0.65 Å inwards and 1.09 Å sideways from a site of Te, with 4 Mo at 2.29 (×2), 3.07 and 3.14 Å and 2 Te at 2.65 Å."}]}, {"charge": -1, "method": "HSE06", "net_spin_μB": 3, "structure": "One Ni lies 0.27 Å inwards from a site of Te, with 3 Mo at 2.58 and 2.60 (×2) Å.", "largest_moments_μB": ["Ni 1.25", "Mo 0.74", "Mo 0.70", "Mo 0.70", "Mo -0.22", "Mo -0.21", "Mo -0.14"], "Bader_charges_e": ["Ni -0.01"], "one_electron_levels_in_the_gap_eV": {"HSE06": ["0.34 (×2): up, filled, 61% on Mo, 29% on Te, 10% on Ni", "0.12: down, filled, 73% on Mo, 23% on Te, 5% on Ni"], "r²SCAN+rVV10 with spin–orbit coupling": ["0.11 (×2): filled", "0.28: filled", "0.41: filled", "0.92: empty", "1.01 (×2): empty"]}, "charge_correction_eV": 0.64, "nearest_atoms": ["Ni 0.00 0.00 1.44", "Mo 1.76 1.02 -0.14", "Mo 0.00 -2.06 -0.14", "Mo -1.79 1.03 -0.14", "Te -0.01 -0.01 -1.89", "Te 3.42 -0.01 1.73", "Te 1.70 2.97 1.73", "Te -1.72 -2.98 1.73", "Te -3.44 0.00 1.73", "Te 1.71 -2.98 1.73", "Te -1.73 2.97 1.73"], "next_states_found": [{"higher_by_eV": {"HSE06": 0.09}, "net_spin_μB": 1, "structure": "One Ni lies 0.33 Å inwards and 0.12 Å sideways from a site of Te, with 3 Mo at 2.53 (×2) and 2.65 Å. Its moments are opposed (a broken-symmetry state), so this isn't a true gap between multiplets."}]}, {"charge": -2, "method": "HSE06", "net_spin_μB": 2, "structure": "One Ni lies 0.47 Å inwards from a site of Te, with 3 Mo at 2.53 Å and 1 Te at 3.08 Å.", "largest_moments_μB": ["Ni 1.12", "Mo 0.54", "Mo 0.54", "Mo 0.52", "Mo -0.30", "Mo -0.30", "Mo -0.30"], "Bader_charges_e": ["Ni -0.05"], "one_electron_levels_in_the_gap_eV": {"HSE06": ["0.56 (×2): up, filled, 64% on Mo, 27% on Te, 9% on Ni", "0.32 (×2): down, filled, 64% on Mo, 24% on Te, 12% on Ni"], "r²SCAN+rVV10 with spin–orbit coupling": ["0.13 (×2): filled", "0.39 (×2): filled", "0.55: filled", "0.58: filled"]}, "charge_correction_eV": 2.59, "nearest_atoms": ["Ni 0.00 0.00 1.25", "Mo 0.00 -2.12 -0.14", "Mo -1.84 1.06 -0.14", "Mo 1.83 1.06 -0.14", "Te 0.00 0.00 -1.83", "Te -1.72 2.98 1.74", "Te 1.72 -2.97 1.73", "Te 1.71 2.98 1.73", "Te -1.73 -2.97 1.73", "Te -3.44 0.00 1.74", "Te 3.44 0.00 1.73"], "next_states_found": [{"higher_by_eV": {"HSE06": 0.22}, "net_spin_μB": 0, "structure": "One Ni lies 0.42 Å inwards and 0.07 Å sideways from a site of Te, with 3 Mo at 2.54 (×2) and 2.58 Å and 1 Te at 3.14 Å. Its moments are opposed (a broken-symmetry state), so this isn't a true gap between multiplets."}, {"higher_by_eV": {"HSE06": 0.51}, "net_spin_μB": 0, "structure": "One Ni lies 0.69 Å inwards and 0.36 Å sideways from a site of Te, with 3 Mo at 2.38 (×2) and 2.55 Å and 1 Te at 2.90 Å."}]}], "lowest_neutral_shapes_of_the_search": [{"method": "r²SCAN+rVV10, roughly, in the small cell", "above_the_lowest_eV": 0.0, "net_spin_μB": 0, "structure": "One Ni lies 0.38 Å inwards from a site of Te, with 3 Mo at 2.49 (×2) and 2.50 Å."}, {"method": "r²SCAN+rVV10, roughly, in the small cell", "above_the_lowest_eV": 0.04, "net_spin_μB": 0, "structure": "One Ni lies 0.75 Å inwards and 1.27 Å sideways from a site of Te, with 4 Mo at 2.26 (×2), 2.92 and 3.32 Å and 3 Te at 2.61 (×2) and 3.11 Å."}, {"method": "r²SCAN+rVV10, roughly, in the small cell", "above_the_lowest_eV": 0.14, "net_spin_μB": 2, "structure": "One Ni lies 0.53 Å inwards and 0.67 Å sideways from a site of Te, with 3 Mo at 2.37 (×2) and 2.81 Å and 2 Te at 2.93 Å."}, {"method": "r²SCAN+rVV10, roughly, in the small cell", "above_the_lowest_eV": 1.27, "net_spin_μB": 0, "structure": "One Mo lies 0.24 Å from the sheet's middle plane, in a hollow, with 3 Mo at 2.57, 2.72 and 3.63 Å, 1 Ni at 2.65 Å and 6 Te at 2.66, 2.70, 2.74, 2.92 (×2) and 3.30 Å. One Ni lies 0.66 Å from the sheet's middle plane, in a hollow, with 3 Mo at 2.46, 2.65 and 2.69 Å and 3 Te at 2.54 and 2.59 (×2) Å. A site of Te is empty, and around it Mo–Mo is 3.18 Å, against 3.54 Å in the perfect sheet. A site of Mo is empty, and around it Te–Te is 3.30, 3.51, 3.56, 3.58, 3.61 and 3.95 Å, against 3.54 and 3.59 Å in the perfect sheet. Those two sites are 2.72 Å apart. Of the host's atoms, these have drawn together: Mo–Mo from 3.54 to 3.18 Å."}], "run_times": ["r²SCAN+rVV10 single point in our DFT code (36 atoms): 14 s on 4 vCPUs (AMD EPYC).", "r²SCAN+rVV10 rough relaxations of the search, up to eight in turn, in our DFT code, 21 runs (36 atoms): 59 to 1,723 s each on 4 vCPUs (AMD EPYC, Intel Xeon).", "relaxations with a learned potential, and not DFT (36 atoms): 9 s on one shared H100.", "relaxations with the learned potential PET-MAD, and not DFT (36 atoms): 123 s on 16 vCPUs (AMD EPYC).", "r²SCAN+rVV10 single point in our DFT code, 6 runs (108 atoms): 43 to 140 s each on 16 vCPUs (AMD EPYC).", "r²SCAN+rVV10 relaxation in our DFT code, 22 runs (108 atoms): 119 to 508 s each on 16 vCPUs (AMD EPYC, Intel Xeon).", "HSE06 single point in our DFT code (108 atoms): 14 s on one H100.", "HSE06 relaxation in our DFT code, 20 runs (108 atoms): 13 to 51 s each on one H200.", "HSE06 search for a lower electronic state in our DFT code, 4 runs (108 atoms): 96 to 208 s each on one H200.", "r²SCAN+rVV10 search for a lower electronic state in our DFT code, 6 runs (108 atoms): 518 to 2,478 s each on 16 vCPUs (AMD EPYC, Intel Xeon).", "screened hybrid single point in our DFT code (108 atoms): 31 s on one H200.", "screened hybrid single point with a search for a lower electronic state in our DFT code, 4 runs (108 atoms): 147 to 313 s each on one H200.", "rev-vdW-DF2 single point in our DFT code (108 atoms): 26 s on 16 vCPUs (AMD EPYC).", "rev-vdW-DF2 relaxation with a search for a lower electronic state in our DFT code, 4 runs (108 atoms): 103 to 271 s each on 16 vCPUs (AMD EPYC, Intel Xeon).", "r²SCAN+rVV10 spin–orbit single point in our DFT code (108 atoms): 15 s on one H200.", "r²SCAN+rVV10 spin–orbit single point with a search for a lower electronic state in our DFT code, 4 runs (108 atoms): 22 to 56 s each on one H200."]}